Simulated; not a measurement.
{"formula": "VNi3", "space_group": "I4/mmm", "property": "relaxed structure and ground state", "method": {"name": "r²SCAN", "program": "VASP 6.6.1", "in_general": "The crystal is relaxed with density functional theory in VASP, a plane-wave PAW code, using r²SCAN, a meta-GGA functional, with spin. DFT starts from a learned potential's guess (PET-MAD or PET-OMat) where that lies near the starting structure, and from the starting structure too where the guess goes far. A few collinear magnetic orders are tried wherever a moment survives, and the relaxation keeps the starting symmetry unless such an order lowers it. All this is at 0 K, for perfectly ordered crystals, without zero-point energy, spin–orbit coupling, a Hubbard U or long-range dispersion forces. VASP gives the energies, forces and stresses, and our own optimiser moves the atoms and the cell, with the stress corrected for the finite cutoff."}, "values": {"volume_Å3_per_atom": 10.84, "density_g_per_cm3": 8.69, "formation_energy_eV_per_atom": -0.225, "cohesive_energy_eV_per_atom": 4.86, "band_gap_eV": 0.0, "magnetic_order": "none"}, "structure": {"cell": {"a": 3.488, "c": 7.129}, "sites": [["V", "2a", 0, 0, 0], ["Ni", "2b", 0, 0, 0.5], ["Ni", "4d", 0, 0.5, 0.25]], "relaxed_in": "r²SCAN", "starting_structure": "a measured one from the Crystallography Open Database", "before_relaxation": {"space_group": "I4/mmm", "cell": {"a": 3.54, "c": 7.22}, "sites": [["V", "2a", 0, 0, 0], ["Ni", "2b", 0, 0, 0.5], ["Ni", "4d", 0, 0.5, 0.25]]}}, "measured": ["Measured at an unlisted temperature: a = 3.540 Å and c = 7.220 Å (High Temp. Alloys: Theory Des., Conf. Proc., page 115, 1984; COD 1537762). The relaxed volume is 4.1% smaller."], "notes_on_the_results": {"notes": ["Relaxed VNi₃: space group I4/mmm, 4 atoms in the primitive cell, 10.84 Å³ per atom, 8.69 g/cm³", "Neighbours: V has 12 Ni (4 at 2.47 and 8 at 2.49 Å) [cuboctahedron]. Ni1 has 4 V at 2.47 Å and 8 Ni at 2.49 Å [cuboctahedron]. Ni2 has 8 Ni (4 at 2.47 and 4 at 2.49 Å) and 4 V at 2.49 Å [cuboctahedron]. The shortest V–V distance is 3.49 Å.", "Formation energy: −0.225 eV per atom, from bcc V (space group Im-3m) and ferromagnetic fcc Ni (space group Fm-3m).", "Cohesive energy: 4.86 eV per atom, from free atoms. The elements' own are V 4.65, Ni 4.63. These all leave out spin–orbit coupling, which usually lowers a free atom's energy more than a bound one's, and so would probably lower the crystal's cohesive energy by up to about 0.08 eV per atom.", "Magnetism: no moments. No lower state came from starting with parallel or opposed spins.", "Band gap (r²SCAN): none, so it is a metal. The density of states at the Fermi level, averaged over about 0.1 eV, is 0.56 per eV per atom."]}, "run_times": {"this_calculation": ["VASP, r²SCAN single point, 7 runs (light settings): from 57 s (4 atoms, 600 k-points) to 77 min (8 atoms, 300 k-points, spin-polarised) on 4 vCPUs (AMD EPYC), summing to 2.2 h.", "VASP, r²SCAN single point (8 atoms, 300 k-points, spin-polarised, light settings): 44 min on 16 vCPUs (AMD EPYC).", "The learned potential PET-OMat, finite-difference Hessian to precondition DFT's relaxation, 2 runs (4 atoms): 6 to 8 s each on 4 vCPUs (AMD EPYC).", "VASP, r²SCAN relaxation (4 atoms, 432 k-points, 3 steps): 3.0 min on 4 vCPUs (AMD EPYC).", "VASP, r²SCAN relaxation (4 atoms, 15×15×15 k-mesh, 2 steps): 4.0 min on 16 vCPUs (AMD EPYC).", "VASP, r²SCAN single point with band energies (4 atoms, 1,024 k-points, bands at 307 k-points): 7.3 min on 4 vCPUs (AMD EPYC).", "Together these used 22 vCPU-hours."]}}